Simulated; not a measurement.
{"formula": "RbLiPbO2", "space_group": "C2/m", "property": "electric field gradients and quadrupole couplings", "method": {"name": "r²SCAN+rVV10", "program": "dft", "known_error": "In our tests on 74 crystals, 83 quadrupole couplings of various elements lay typically 10% from the measured ones, and within 25% four times in five, though small ones can be far off."}, "notes": ["The gradients are for atoms at rest. Vzz is the tensor's principal value of largest size. A coupling is the size of eQVzz/h, for the isotope's tabulated quadrupole moment Q (Stone, IAEA, INDC(NDS)-0833, 2021). A site's number counts its element's sites in the structure's order.", "Spin–orbit coupling is left out, which can move the gradients at and beside Pb. In our tests it moved some heavy elements' by next to nothing, and Bi's in Bi₂Se₃ by over half.", "We haven't compared a gradient at Pb with measurement, so the known error doesn't cover it.", "The remaining notes are on the crystal's structure and ground state.", "The gap in r²SCAN+rVV10 is typically 20 to 30% too narrow, by our tests."], "caution": "Some of these results are doubtful; see the notes after them.", "values": {"sites": {"Rb": {"Vzz_1e21_V_per_m2": -8.07, "asymmetry": 0.32, "isotope": "87Rb", "quadrupole_coupling_size_MHz": 26.1, "highest_NQR_line_MHz": 13.2}, "Li": {"Vzz_1e21_V_per_m2": 0.152, "asymmetry": 0.64, "Vzz_axis": "at 71° to its shortest bond (to O)", "isotope": "7Li", "quadrupole_coupling_size_MHz": 0.147, "highest_NQR_line_MHz": 0.078}, "Pb": {"Vzz_1e21_V_per_m2": -51.1, "asymmetry": 0.22}, "O1": {"Vzz_1e21_V_per_m2": -6.07, "asymmetry": 0.81, "isotope": "17O", "quadrupole_coupling_size_MHz": 3.76, "highest_NQR_line_MHz": 1.03}, "O2": {"Vzz_1e21_V_per_m2": 5.98, "asymmetry": 0.19, "isotope": "17O", "quadrupole_coupling_size_MHz": 3.7, "highest_NQR_line_MHz": 1.1}}}, "structure": {"cell": {"a": 14.481, "b": 3.511, "c": 7.549, "beta": 95.33}, "sites": [["Rb", "4i", 0.1705, 0, 0.3035], ["Li", "4i", 0.2068, 0, 0.9267], ["Pb", "4i", 0.4258, 0, 0.2458], ["O", "4i", 0.1594, 0, 0.6733], ["O", "4i", 0.3359, 0, 0.0045]], "relaxed_in": "r²SCAN+rVV10", "starting_structure": "a calculated one from the Alexandria database"}, "ground_state": {"method": "r²SCAN+rVV10", "program": "dft", "energy_above_hull_meV_per_atom": 26, "magnetic_order": "none"}, "notes_on_the_results": {"notes": ["Where the asymmetry is near 1, Vzz's sign and axis say little."]}, "run_times": {"this_property": ["r²SCAN+rVV10 single point with electric field gradients (10 atoms, 240 k-points): 11 s on 16 vCPUs (Intel Xeon)."]}}